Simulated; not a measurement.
{"series": "CH3CHCH*, on the clean faces of conductors", "what_changes": "the face", "about": "These values are gathered from the members' own records, and the series may have further members that aren't given here. A pair of members is compared in the methods that have both. The methods disagree on it if two put it in opposite orders, each by more than any stated margin, and it's otherwise too close to tell if one is within that margin. Signs are counted likewise. A percentage is null where the mean size is within the margin. Agreement between methods doesn't show that they're right.", "quantities": [{"quantity": "the energy of 3 CH4(g) → CH3CHCH* + 3.5 H2(g), in eV", "methods_and_checks": ["Plane-wave PAW DFT. rev-vdW-DF2 made the structures and vibrations, from starts that learned potentials proposed, and r²SCAN+rVV10, optB88-vdW and RPBE are single points on those structures. optB88-vdW is close kin to rev-vdW-DF2, so their agreement shows little, and RPBE has no dispersion, so it binds large fragments too weakly. A star marks what is adsorbed. Each fragment is alone in its cell on a clean face, where a film that grows is crowded and rough. Energies are electronic, with no zero-point energy unless they say so. Against 9 binding energies of H, O and small molecules on Ru, Rh and Ir, derived from measurements, the mean absolute error was 0.33 eV (29% of the mean size) in rev-vdW-DF2, 0.49 (43%) in r²SCAN+rVV10, 0.33 (29%) in optB88-vdW and 0.29 (25%) in RPBE. In rev-vdW-DF2, all of them were too strong. RPBE's error is mostly that of NH₃ and two alkanes, which it binds too weakly or not at all. In rev-vdW-DF2, 7 differences between them of over 0.2 eV (0.61 on average) were 25% off, and 100% had the right sign. So rev-vdW-DF2 missed our pass mark (0.2 eV and 25%, with differences under 50% off and 85% right in sign). Trends between faces are barely tested. No measured case had a halogen, a precursor or a large ligand, or was on Mo or a compound."], "members": [{"member": "Al₃Sc(111)", "rev-vdW-DF2": 2.48, "r²SCAN+rVV10": 2.78, "optB88-vdW": 2.42, "RPBE": 3.35}, {"member": "Al₃Ta(110)", "rev-vdW-DF2": 2.6, "r²SCAN+rVV10": 2.92, "optB88-vdW": 2.53, "RPBE": 3.32}, {"member": "Al₃Ti(110)", "rev-vdW-DF2": 2.64, "r²SCAN+rVV10": 2.93, "optB88-vdW": 2.6, "RPBE": 3.59}, {"member": "C49-TiSi₂(021)", "rev-vdW-DF2": 1.93, "r²SCAN+rVV10": 2.17, "optB88-vdW": 1.9, "RPBE": 2.9}, {"member": "C54-TiSi₂(111)", "rev-vdW-DF2": 2.34, "r²SCAN+rVV10": 2.62, "optB88-vdW": 2.34, "RPBE": 3.38}, {"member": "C54-TiSi₂(131)", "rev-vdW-DF2": 1.68, "r²SCAN+rVV10": 1.95, "optB88-vdW": 1.71, "RPBE": 2.91}, {"member": "Co(0001)", "rev-vdW-DF2": 2.21, "r²SCAN+rVV10": 2.56, "optB88-vdW": 2.27, "RPBE": 3.4}, {"member": "CoAl(110)", "rev-vdW-DF2": 1.95, "r²SCAN+rVV10": 2.1, "optB88-vdW": 2.02, "RPBE": 2.98}, {"member": "CoSi(100)", "rev-vdW-DF2": 1.83, "r²SCAN+rVV10": 2.04, "optB88-vdW": 1.82, "RPBE": 2.81}, {"member": "CoSi₂(110)", "rev-vdW-DF2": 1.91, "r²SCAN+rVV10": 2.09, "optB88-vdW": 1.89, "RPBE": 2.85}, {"member": "CoSi₂(111)", "rev-vdW-DF2": 2.2, "r²SCAN+rVV10": 2.3, "optB88-vdW": 2.24, "RPBE": 3.21}, {"member": "CsCl-type RuSi(110)", "rev-vdW-DF2": 2.35, "r²SCAN+rVV10": 2.57, "optB88-vdW": 2.41, "RPBE": 3.53}, {"member": "Cu(111)", "rev-vdW-DF2": 3.17, "r²SCAN+rVV10": 3.25, "optB88-vdW": 3.16, "RPBE": 4.14}, {"member": "D0₂₃-ZrAl₃(110)", "rev-vdW-DF2": 2.27, "r²SCAN+rVV10": 2.54, "optB88-vdW": 2.22, "RPBE": 3.01}, {"member": "HfN(100)", "rev-vdW-DF2": 2.43, "r²SCAN+rVV10": 2.5, "optB88-vdW": 2.25, "RPBE": 3.22}, {"member": "Ir(100)", "note": "In DFT 2 of its 4 starts didn't stay whole, and the lowest of those became CH3CCH* + H*, so this minimum may be a high and short-lived one, whose energy is no guide to how strongly the face binds it.", "rev-vdW-DF2": 1.5, "r²SCAN+rVV10": 1.53, "optB88-vdW": 1.58, "RPBE": 2.67}, {"member": "Ir(111)", "note": "In DFT 1 of its 5 starts didn't stay whole, and the lowest of those became CH3CHC* + H*, so this minimum may be a high and short-lived one, whose energy is no guide to how strongly the face binds it.", "rev-vdW-DF2": 1.74, "r²SCAN+rVV10": 1.89, "optB88-vdW": 1.79, "RPBE": 2.92}, {"member": "IrAl(110)", "rev-vdW-DF2": 2.12, "r²SCAN+rVV10": 2.28, "optB88-vdW": 2.22, "RPBE": 3.11}, {"member": "IrSi(011)", "rev-vdW-DF2": 2.22, "r²SCAN+rVV10": 2.3, "optB88-vdW": 2.31, "RPBE": 3.2}, {"member": "MnP-type RhSi(011)", "rev-vdW-DF2": 2.38, "r²SCAN+rVV10": 2.62, "optB88-vdW": 2.28, "RPBE": 3.01}, {"member": "Mo(110)", "note": "In DFT 4 of its 5 starts didn't stay whole, and the lowest of those became CH3CCH* + H*, so this minimum may be a high and short-lived one, whose energy is no guide to how strongly the face binds it.", "rev-vdW-DF2": 1.29, "r²SCAN+rVV10": 1.44, "optB88-vdW": 1.37, "RPBE": 2.43}, {"member": "Mo(111)", "rev-vdW-DF2": 1.75, "r²SCAN+rVV10": 1.9, "optB88-vdW": 1.77, "RPBE": 2.84}, {"member": "Mo(321)", "note": "In DFT 1 of its 5 starts didn't stay whole, and the lowest of those became CH3CCH* + H*, so this minimum may be a high and short-lived one, whose energy is no guide to how strongly the face binds it.", "rev-vdW-DF2": 1.35, "r²SCAN+rVV10": 1.44, "optB88-vdW": 1.52, "RPBE": 2.72}, {"member": "Mo₃Si(110)", "rev-vdW-DF2": 2.24, "r²SCAN+rVV10": 2.56, "optB88-vdW": 2.23, "RPBE": 3.22}, {"member": "Mo₅Si₃(110)", "rev-vdW-DF2": 2.06, "r²SCAN+rVV10": 2.37, "optB88-vdW": 2.04, "RPBE": 3.07}, {"member": "NbSi₂(10-12)", "rev-vdW-DF2": 1.94, "r²SCAN+rVV10": 2.2, "optB88-vdW": 1.92, "RPBE": 2.89}, {"member": "NiAl(100)", "rev-vdW-DF2": 1.75, "r²SCAN+rVV10": 2.04, "optB88-vdW": 1.65, "RPBE": 2.72}, {"member": "NiAl(110)", "rev-vdW-DF2": 2.81, "r²SCAN+rVV10": 2.98, "optB88-vdW": 2.81, "RPBE": 3.87}, {"member": "NiSi(010)", "rev-vdW-DF2": 1.84, "r²SCAN+rVV10": 1.9, "optB88-vdW": 1.85, "RPBE": 2.87}, {"member": "NiSi(111)", "rev-vdW-DF2": 1.41, "r²SCAN+rVV10": 1.5, "optB88-vdW": 1.4, "RPBE": 2.41}, {"member": "NiSi₂(111)", "rev-vdW-DF2": 2.35, "r²SCAN+rVV10": 2.56, "optB88-vdW": 2.26, "RPBE": 3.01}, {"member": "Ni₂Al₃(10-11)", "rev-vdW-DF2": 2.08, "r²SCAN+rVV10": 2.35, "optB88-vdW": 1.98, "RPBE": 3.03}, {"member": "PtSi(011)", "rev-vdW-DF2": 2.0, "r²SCAN+rVV10": 2.15, "optB88-vdW": 1.93, "RPBE": 2.65}, {"member": "Ru(0001)", "rev-vdW-DF2": 1.63, "r²SCAN+rVV10": 1.76, "optB88-vdW": 1.73, "RPBE": 2.8}, {"member": "Ru(10-11)", "rev-vdW-DF2": 1.52, "r²SCAN+rVV10": 1.65, "optB88-vdW": 1.6, "RPBE": 2.62}, {"member": "Ru(10-15)", "rev-vdW-DF2": 1.65, "r²SCAN+rVV10": 1.75, "optB88-vdW": 1.82, "RPBE": 2.97}, {"member": "RuAl(100)", "rev-vdW-DF2": 2.64, "r²SCAN+rVV10": 3.07, "optB88-vdW": 2.51, "RPBE": 3.2}, {"member": "RuAl(110)", "note": "In DFT 1 of its 5 starts didn't stay whole, and the lowest of those became CH3CCH* + H*, so this minimum may be a high and short-lived one, whose energy is no guide to how strongly the face binds it.", "rev-vdW-DF2": 1.9, "r²SCAN+rVV10": 2.09, "optB88-vdW": 1.95, "RPBE": 2.91}, {"member": "ScSi(010)", "rev-vdW-DF2": 2.4, "r²SCAN+rVV10": 2.69, "optB88-vdW": 2.28, "RPBE": 3.14}, {"member": "TaSi₂(10-12)", "rev-vdW-DF2": 2.02, "r²SCAN+rVV10": 2.26, "optB88-vdW": 2.0, "RPBE": 2.99}, {"member": "TiN(100)", "rev-vdW-DF2": 3.13, "r²SCAN+rVV10": 3.28, "optB88-vdW": 2.96, "RPBE": 3.94}, {"member": "Ti₅Si₃(0001)", "note": "It has no spin in r²SCAN+rVV10, which would make the slab a stronger magnet. Its energy includes rev-vdW-DF2's change with spin less the clean slab's, of -0.01 eV. It had the program's warning on its electronic state: unconfirmed state. In DFT 2 of its 5 starts didn't stay whole, and the lowest of those became CH3CCH* + H*, so this minimum may be a high and short-lived one, whose energy is no guide to how strongly the face binds it.", "rev-vdW-DF2": 1.14, "r²SCAN+rVV10": 1.4, "optB88-vdW": 1.24, "RPBE": 2.47}, {"member": "W(110)", "note": "In DFT 1 of its 5 starts didn't stay whole, and the lowest of those became CH3CCH* + H*, so this minimum may be a high and short-lived one, whose energy is no guide to how strongly the face binds it.", "rev-vdW-DF2": 1.05, "r²SCAN+rVV10": 1.09, "optB88-vdW": 1.17, "RPBE": 2.17}, {"member": "hexagonal MoSi₂(10-11)", "rev-vdW-DF2": 1.97, "r²SCAN+rVV10": 2.18, "optB88-vdW": 1.96, "RPBE": 3.04}, {"member": "tetragonal MoSi₂(110)", "rev-vdW-DF2": 2.04, "r²SCAN+rVV10": 2.37, "optB88-vdW": 2.04, "RPBE": 3.07}, {"member": "tetragonal MoSi₂(112)", "rev-vdW-DF2": 2.16, "r²SCAN+rVV10": 2.41, "optB88-vdW": 2.08, "RPBE": 2.76}, {"member": "tetragonal WSi₂(112)", "rev-vdW-DF2": 2.1, "r²SCAN+rVV10": 2.34, "optB88-vdW": 2.02, "RPBE": 2.7}, {"member": "γ-TiAl(110)", "rev-vdW-DF2": 2.42, "r²SCAN+rVV10": 2.73, "optB88-vdW": 2.41, "RPBE": 3.45}, {"member": "δ-Ni₂Si(100)", "rev-vdW-DF2": 2.19, "r²SCAN+rVV10": 2.37, "optB88-vdW": 2.18, "RPBE": 3.11}, {"member": "ε-TaN(10-11)", "rev-vdW-DF2": 1.18, "r²SCAN+rVV10": 1.2, "optB88-vdW": 1.21, "RPBE": 2.53}, {"member": "η₂-CuAl(001)", "rev-vdW-DF2": 2.49, "r²SCAN+rVV10": 2.85, "optB88-vdW": 2.37, "RPBE": 3.29}, {"member": "θ-CuAl₂(001)", "rev-vdW-DF2": 1.89, "r²SCAN+rVV10": 2.13, "optB88-vdW": 1.78, "RPBE": 2.76}, {"member": "θ-CuAl₂(101)", "rev-vdW-DF2": 2.45, "r²SCAN+rVV10": 2.6, "optB88-vdW": 2.39, "RPBE": 3.27}], "agreement": {"margin": 0.05, "all methods but RPBE": {"on_each_member's_sign": {"agree": 53, "disagree": 0}, "on_each_pair's_order": {"agree": 1169, "disagree": 39, "too_close_to_tell": 170}}, "all methods": {"on_each_member's_sign": {"agree": 53, "disagree": 0}, "on_each_pair's_order": {"agree": 1040, "disagree": 157, "too_close_to_tell": 181}}, "r²SCAN+rVV10 against rev-vdW-DF2": {"on_each_member's_sign": {"agree": 53, "disagree": 0}, "on_each_pair's_order": {"agree": 1231, "disagree": 15, "too_close_to_tell": 132}, "mean_difference": 0.203, "mean_absolute_difference_as_percent_of_the_mean_size": 9.9, "mean_absolute_difference_in_changes_between_members_as_percent_of_their_mean_size": 21.0}, "optB88-vdW against rev-vdW-DF2": {"on_each_member's_sign": {"agree": 53, "disagree": 0}, "on_each_pair's_order": {"agree": 1215, "disagree": 8, "too_close_to_tell": 155}, "mean_difference": -0.00755, "mean_absolute_difference_as_percent_of_the_mean_size": 3.1, "mean_absolute_difference_in_changes_between_members_as_percent_of_their_mean_size": 17.8}, "RPBE against rev-vdW-DF2": {"on_each_member's_sign": {"agree": 53, "disagree": 0}, "on_each_pair's_order": {"agree": 1087, "disagree": 120, "too_close_to_tell": 171}, "mean_difference": 0.974, "mean_absolute_difference_as_percent_of_the_mean_size": 47.5, "mean_absolute_difference_in_changes_between_members_as_percent_of_their_mean_size": 42.6}}}]}